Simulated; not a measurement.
{"formula": "Ti4Nb3Sn", "space_group": "P4/mmm", "property": "magnetic moments under pressure", "method": {"name": "r²SCAN, from cells of slightly less and more volume with the shape and atoms relaxed, at 0 K", "program": "dft", "known_error": "In our tests of r²SCAN on three strongly magnetic metals, the net moment's fall with pressure was within 12% of the measured one in two of them, but three times too small in YFe₂, and in 29 crystals whose d ln m/d ln V was 1 or more, another meta-GGA found no magnetic order in half, and typically differed by a factor of two in the rest."}, "notes": ["The values leave out spin–orbit coupling.", "The remaining notes are on the crystal's structure and ground state.", "r²SCAN can give a metal moments that are too large, or that the real one lacks, and can choose the wrong order."], "values": {"log_moment_slope_with_log_volume": 3.45, "hydrostatic_bulk_modulus_GPa": 123}, "structure": {"cell": {"a": 4.646, "c": 6.62}, "sites": [["Ti", "4i", 0, 0.5, 0.2386], ["Nb", "1a", 0, 0, 0], ["Nb", "1b", 0, 0, 0.5], ["Nb", "1c", 0.5, 0.5, 0], ["Sn", "1d", 0.5, 0.5, 0.5]], "relaxed_in": "r²SCAN", "starting_structure": "a calculated one from the Alexandria database"}, "ground_state": {"method": "r²SCAN", "program": "dft", "energy_above_hull_meV_per_atom": 49, "magnetic_order": "antiferromagnetic"}, "notes_on_the_results": {"notes": ["With 2% less and more volume (steps of 0.02 in ln V), and the shape and atoms relaxed, in the same magnetic order, the pressure changes by +2.55 and −2.37 GPa, which is a bulk modulus of 123 GPa. Each 1% of volume changes a by 0.32% and c by 0.35%.", "The integral of the spin density's size, which is 0.62 μB per atom, changes by −7.11% when squeezed and by +6.69% when stretched, so d ln m/d ln V is 3.45."]}, "run_times": {"this_property": ["r²SCAN relaxation in a fixed cell, 5 runs (8 atoms, 640 k-points, spin-polarised): from 14 s (1 step) to 51 s (2 steps) on 16 vCPUs (Intel Xeon), summing to 2.9 min."]}}